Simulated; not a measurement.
{"formula": "RbScPuBr6", "space_group": "P-31c", "property": "a calculation that gave no result", "of": {"calculation": "a fit to the energies of spin orders", "settings": {"transition": "Curie"}}, "method": {"name": "a fit to the energies of spin orders, for the crystal as relaxed in r²SCAN+U (U = 1 eV on Pu)", "program": "The DFT code for the ground state"}, "notes": ["The remaining notes are on the crystal's structure and ground state.", "r²SCAN+U can choose the wrong magnetic order, or give one to a crystal that really has none."], "caution": "The crystal's structure or ground state is in some doubt; see the notes after the results.", "structure": {"cell": {"a": 7.317, "c": 15.117}, "sites": [["Rb", "2b", 0, 0, 0], ["Sc", "2c", "1/3", "2/3", 0.25], ["Pu", "2d", "2/3", "1/3", 0.25], ["Br", "12i", 0.0286, 0.3774, 0.1443]], "relaxed_in": "r²SCAN+U (U = 1 eV on Pu)", "starting_structure": "a calculated one from the Alexandria database"}, "ground_state": {"method": "r²SCAN+U", "program": "dft", "energy_above_hull_meV_per_atom": 5, "magnetic_order": "ferromagnetic", "kind_of_order_is_decided_in_this_method": false}, "notes_on_the_results": {"notes": ["The calculation in r²SCAN+U (U = 1 eV on Pu) gave no ordering temperature. The couplings were to be fitted to the energies of collinear orders. 10 runs were made, in cells of up to 36 atoms, of which 6 are left out, for moments that changed their sizes or directions. The k-meshes have 16 to 32 points. The order's distortion, which is averaged out of the structure, is left out of these runs too. It lowers the calculated order, so the model can understate that order's stability and its ordering temperature. That leaves too few to fix the couplings, so there are no values. Spins that turn over or change size with their order don't follow a Heisenberg model.", "The remaining notes are on the crystal's structure and ground state.", "The ground state's moments on plutonium are the spins alone, without the orbital moments that spin–orbit coupling brings. The real moments on plutonium, and their order, may be quite different, or they may vanish.", "The magnetic order is undecided, since the lowest states are too close to rank with confidence.", "An order of the f orbitals strains the crystal by up to 0.8% and shifts atoms by up to 0.08 Å, which is averaged out in the structure that is given."]}, "run_times": {"this_calculation": ["r²SCAN+U single point, with its SCF unconverged, 4 runs (18 atoms, 32 k-points, spin-polarised): 18 to 30 min each on 4 vCPUs (Intel Xeon), summing to 97 min.", "r²SCAN+U single point, 10 runs (spin-polarised): from 10 min to 37 min (both of those: 36 atoms, 16 k-points) on 16 vCPUs, summing to 3.1 h.", "Together these used 57 vCPU-hours."]}}